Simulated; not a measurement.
{"formula": "C9H13ClN2O2", "space_group": "P-1", "property": "electric field gradients and quadrupole couplings", "method": {"name": "r²SCAN+rVV10", "program": "dft", "known_error": "In our tests on 74 crystals, 83 quadrupole couplings of various elements lay typically 10% from the measured ones, and within 25% four times in five, though small ones can be far off."}, "notes": ["The gradients are for atoms at rest. Vzz is the tensor's principal value of largest size. A coupling is the size of eQVzz/h, for the isotope's tabulated quadrupole moment Q (Stone, IAEA, INDC(NDS)-0833, 2021). A site's number counts its element's sites in the structure's order.", "Our tests had no ²H, and no ¹⁴N in a molecule. Where water or a CH₃, NH₃ or NH₄ group turns, a measured coupling is an average, and can be far smaller."], "caution": "Some of these results are doubtful; see the notes after them.", "values": {"sites": {"C1": {"Vzz_1e21_V_per_m2": 3.53, "asymmetry": 0.11}, "C2": {"Vzz_1e21_V_per_m2": 1.81, "asymmetry": 0.53}, "C3": {"Vzz_1e21_V_per_m2": 1.94, "asymmetry": 0.36}, "C4": {"Vzz_1e21_V_per_m2": 2.7, "asymmetry": 0.39}, "C5": {"Vzz_1e21_V_per_m2": -2.47, "asymmetry": 0.87}, "C6": {"Vzz_1e21_V_per_m2": 4.18, "asymmetry": 0.13}, "C7": {"Vzz_1e21_V_per_m2": -2.23, "asymmetry": 0.06}, "C8": {"Vzz_1e21_V_per_m2": 2.68, "asymmetry": 0.21}, "C9": {"Vzz_1e21_V_per_m2": -3.41, "asymmetry": 0.95}, "H1": {"Vzz_1e21_V_per_m2": 2.89, "asymmetry": 0.04, "isotope": "2H", "quadrupole_coupling_size_MHz": 0.2, "highest_NQR_line_MHz": 0.152}, "H2": {"Vzz_1e21_V_per_m2": 2.91, "asymmetry": 0.08, "isotope": "2H", "quadrupole_coupling_size_MHz": 0.201, "highest_NQR_line_MHz": 0.155}, "H3": {"Vzz_1e21_V_per_m2": 3.44, "asymmetry": 0.13, "isotope": "2H", "quadrupole_coupling_size_MHz": 0.238, "highest_NQR_line_MHz": 0.186}, "H4": {"Vzz_1e21_V_per_m2": 2.8, "asymmetry": 0.08, "isotope": "2H", "quadrupole_coupling_size_MHz": 0.194, "highest_NQR_line_MHz": 0.149}, "H5": {"Vzz_1e21_V_per_m2": 2.81, "asymmetry": 0.06, "isotope": "2H", "quadrupole_coupling_size_MHz": 0.194, "highest_NQR_line_MHz": 0.149}, "H6": {"Vzz_1e21_V_per_m2": 3.32, "asymmetry": 0.2, "isotope": "2H", "quadrupole_coupling_size_MHz": 0.229, "highest_NQR_line_MHz": 0.184}, "H7": {"Vzz_1e21_V_per_m2": 3.58, "asymmetry": 0.12, "isotope": "2H", "quadrupole_coupling_size_MHz": 0.247, "highest_NQR_line_MHz": 0.193}, "H8": {"Vzz_1e21_V_per_m2": 3.4, "asymmetry": 0.22, "isotope": "2H", "quadrupole_coupling_size_MHz": 0.235, "highest_NQR_line_MHz": 0.189}, "H9": {"Vzz_1e21_V_per_m2": 2.9, "asymmetry": 0.07, "isotope": "2H", "quadrupole_coupling_size_MHz": 0.201, "highest_NQR_line_MHz": 0.154}, "H10": {"Vzz_1e21_V_per_m2": 2.77, "asymmetry": 0.12, "isotope": "2H", "quadrupole_coupling_size_MHz": 0.192, "highest_NQR_line_MHz": 0.149}, "H11": {"Vzz_1e21_V_per_m2": 2.01, "asymmetry": 0.23, "isotope": "2H", "quadrupole_coupling_size_MHz": 0.139, "highest_NQR_line_MHz": 0.112}, "H12": {"Vzz_1e21_V_per_m2": 2.68, "asymmetry": 0.11, "isotope": "2H", "quadrupole_coupling_size_MHz": 0.185, "highest_NQR_line_MHz": 0.144}, "H13": {"Vzz_1e21_V_per_m2": 3.59, "asymmetry": 0.1, "isotope": "2H", "quadrupole_coupling_size_MHz": 0.248, "highest_NQR_line_MHz": 0.192}, "O1": {"Vzz_1e21_V_per_m2": -13.2, "asymmetry": 0.83, "isotope": "17O", "quadrupole_coupling_size_MHz": 8.16, "highest_NQR_line_MHz": 2.22}, "O2": {"Vzz_1e21_V_per_m2": -12.2, "asymmetry": 0.81, "isotope": "17O", "quadrupole_coupling_size_MHz": 7.53, "highest_NQR_line_MHz": 2.05}, "N1": {"Vzz_1e21_V_per_m2": -8.26, "asymmetry": 0.33, "isotope": "14N", "quadrupole_coupling_size_MHz": 4.08, "highest_NQR_line_MHz": 3.4}, "N2": {"Vzz_1e21_V_per_m2": 2.69, "asymmetry": 0.08, "isotope": "14N", "quadrupole_coupling_size_MHz": 1.33, "highest_NQR_line_MHz": 1.03}, "Cl": {"Vzz_1e21_V_per_m2": -1.74, "asymmetry": 0.69, "Vzz_axis": "at 61° to the line to its nearest atom, an H", "isotope": "35Cl", "quadrupole_coupling_size_MHz": 3.43, "highest_NQR_line_MHz": 1.85}}}, "structure": {"cell": {"a": 6.57, "b": 8.468, "c": 9.714, "alpha": 104.99, "beta": 100.01, "gamma": 99.15}, "sites": [["C", "2i", 0.1243, 0.2777, 0.274], ["C", "2i", 0.1532, 0.2254, 0.3975], ["C", "2i", 0.1658, 0.4471, 0.2816], ["C", "2i", 0.2255, 0.3462, 0.5353], ["C", "2i", 0.2401, 0.5725, 0.4152], ["C", "2i", 0.254, 0.3031, 0.6672], ["C", "2i", 0.2704, 0.5189, 0.544], ["C", "2i", 0.3221, 0.4243, 0.8], ["C", "2i", 0.3672, 0.5916, 0.8027], ["H", "2i", 0.0663, 0.1866, 0.1673], ["H", "2i", 0.1204, 0.0936, 0.3905], ["H", "2i", 0.1445, 0.1204, 0.9343], ["H", "2i", 0.1382, 0.4837, 0.1819], ["H", "2i", 0.2214, 0.1718, 0.6617], ["H", "2i", 0.2432, 0.7653, 0.3263], ["H", "2i", 0.2488, -0.0008, 0.0045], ["H", "2i", 0.3191, 0.8294, 0.5163], ["H", "2i", 0.34, 0.3924, 0.9017], ["H", "2i", 0.3564, 0.0063, 0.8053], ["H", "2i", 0.38, 0.7618, 0.6906], ["H", "2i", 0.4246, 0.6949, 0.9023], ["H", "2i", 0.431, 0.9766, 0.2422], ["O", "2i", 0.2787, 0.0844, 0.9549], ["O", "2i", 0.4209, 0.9637, 0.7212], ["N", "2i", 0.283, 0.7361, 0.4211], ["N", "2i", 0.3418, 0.633, 0.679], ["Cl", "2i", 0.147, 0.8072, 0.1055]], "relaxed_in": "r²SCAN+rVV10", "starting_structure": "a measured one from the Crystallography Open Database"}, "ground_state": {"method": "r²SCAN+rVV10", "program": "dft", "energy_above_hull_meV_per_atom": 134, "magnetic_order": "none"}, "notes_on_the_results": {"notes": ["By Löwdin's projections, Cl's p orbital along the axis of Vzz holds 1.93 electrons, and the two across it 1.86 each on average. These counts move charge from anions to cations, so they compare only between sites with like neighbours, and to about 0.03 electron. In our tests an imbalance of under 0.2 electron followed the gradient poorly.", "Where the asymmetry is near 1, Vzz's sign and axis say little.", "The remaining notes are on the crystal's structure and ground state.", "Its volume ends 5% smaller than in the measured structure from which it began. The calculation leaves out thermal and zero-point expansion.", "In our tests on crystals of molecules, so narrow a gap in r²SCAN+rVV10 was typically 25 to 40% narrower than HSE06's, which may itself be too narrow."]}, "run_times": {"this_property": ["r²SCAN+rVV10 single point with electric field gradients (54 atoms, 96 k-points): 11 s on 16 vCPUs (AMD EPYC).", "r²SCAN+rVV10 single point (54 atoms, 96 k-points): 18 s on 16 vCPUs (AMD EPYC).", "Together these used 7.7 vCPU-minutes."]}}